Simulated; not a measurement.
{"formula": "K2CoSi3O8", "space_group": "P1", "property": "magnetic ground state among collinear orders", "method": {"name": "r²SCAN+U (U = 2.3 eV on Co)", "program": "dft", "known_error": "On oxides and halides with a U in our tests, it told rightly whether a magnet has a net moment or is an antiferromagnet in 158 of 184, missed measured ordered moments by 0.3 μB on average, and gave an order to 10 of 11 that really have none. Its competing phases and elements may have used any of our builds. Put on one zero, their energies agreed within 0.13 meV per atom in nine of ten, but about one magnetic run in fifty ended in another state."}, "notes": ["The moments are spins alone, and a site's is that within a sphere whose radius is about 0.4 of its atom's shortest bond.", "A label such as O1 counts that element's sites, in the structure's order.", "In our tests on oxides, the gap in r²SCAN with a U missed measured ones by 0.5 eV on average, and was about as often too wide as too narrow."], "caution": "Some of these results are doubtful; see the notes after them.", "structure": {"cell": {"a": 5.155, "b": 6.748, "c": 6.775, "alpha": 85.47, "beta": 68.78, "gamma": 67.56}, "sites": [["K", "1a", 0, 0, 0], ["K", "1a", 0.4545, 0.5968, 0.3903], ["Co", "1a", 0.1616, 0.1803, 0.4252], ["Si", "1a", 0.3355, 0.3929, 0.9527], ["Si", "1a", 0.6629, 0.0104, 0.6046], ["Si", "1a", 0.8017, 0.5908, 0.8022], ["O", "1a", 0.3784, 0.2592, 0.1483], ["O", "1a", 0.404, 0.964, 0.5645], ["O", "1a", 0.4626, 0.5879, 0.9301], ["O", "1a", 0.5246, 0.2495, 0.7292], ["O", "1a", 0.7638, 0.8422, 0.7814], ["O", "1a", 0.9437, 0.005, 0.3981], ["O", "1a", 0.967, 0.4646, 0.5771], ["O", "1a", 0.9807, 0.5035, 0.9713]], "relaxed_in": "r²SCAN+U (U = 2.3 eV on Co)", "starting_structure": "a guess, made by putting other elements into another crystal's structure, and relaxing or resizing it with learned potentials"}, "values": {"magnetic_order": "ferromagnetic", "kind_of_order_is_decided_in_this_method": false, "net_moment_μB_per_formula_unit": 3.0, "magnetisation_T": 0.17, "site_moments_μB": {"Co": 2.51, "O1": 0.03, "O2": 0.04, "O6": 0.04, "O7": 0.03}, "list_of_orders": [{"order": "spins opposed in all of the Co–Co pairs at 5.16 Å, half at 6.75 Å and all at 6.78 Å", "energy_meV_per_magnetic_atom": -0.3}, {"order": "spins opposed in all of the Co–Co pairs at 5.16 Å, half at 6.75 Å and none at 6.78 Å", "energy_meV_per_magnetic_atom": -0.2}, {"order": "spins opposed in none of the Co–Co pairs at 5.16 Å, all at 6.75 Å and all at 6.78 Å", "energy_meV_per_magnetic_atom": 0.0}, {"order": "spins opposed in none of the Co–Co pairs at 5.16 Å, all at 6.75 Å and none at 6.78 Å", "energy_meV_per_magnetic_atom": 0.0}, {"order": "parallel spins", "energy_meV_per_magnetic_atom": 0}]}, "ground_state": {"method": "r²SCAN+U", "program": "dft", "energy_above_hull_meV_per_atom": 0}, "notes_on_the_results": {"notes": ["By their coarse meshes of k-points, the list's energies can be several meV off.", "The lowest orders that were compared lie within 1 meV per magnetic atom of each other, so in this method the crystal would order only below about 10 K, if at all, unless other pairs of spins couple more strongly.", "The magnetic order is undecided, since the lowest states are too close to rank with confidence. One of them has opposed spins and no net moment, and the values are for another.", "No state is clearly lower than this one, of those found from nine collinear starts. The list's distances and energies, per Co, are from rougher runs with fewer k-points, on the structure relaxed from parallel spins. With the full k-points, and relaxed only where that promised a gain, the best other state lies 0.3 meV per Co lower. That is so slight that parallel spins are shown by convention. The gap depends on the order: in r²SCAN+U and on the same k-points, another state, with opposed spins and no net moment, has a gap that is 0.08 eV wider. The list leaves out further states, from 0.0 up.", "The electrons with a U may settle in several states, and this is the lowest that a search found in this cell."]}}